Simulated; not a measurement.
{"series": "Loss of X from Ga(NH2)X2 as a radical, in the gas", "what_changes": "the ligand X", "about": "These values are gathered from the members' own records, and the series may have further members that aren't given here. A pair of members is compared in the methods that have both. The methods disagree on it if two put it in opposite orders, each by more than any stated margin, and it's otherwise too close to tell if one is within that margin. Signs are counted likewise. A percentage is null where the mean size is within the margin. Agreement between methods doesn't show that they're right.", "quantities": [{"quantity": "the reaction's enthalpy at 298 K, in kJ/mol", "methods_and_checks": ["Single points, in Gaussian bases, on PBE0-D3(BJ) structures, with shared vibrational and spin–orbit terms. CCSD(T) is in a triple-zeta basis, with MP2's correction to quadruple zeta. A member may never have been made. The check that follows covers only the members that are marked as within it. On 36 measured main-group bond enthalpies (nearly all to H, halogens or alkyls, and none of them to Ga or In), ωB97M-V is off by a mean of 10 kJ/mol (3.1%), and passes the marks that were set beforehand."], "members": [{"member": "GaH2(NH2) (X = H)", "ωB97M-V": 343.4, "PBE0-D3(BJ)": 330.0, "r²SCAN-D4": 333.1, "ωB97M(2)": 344.7, "CCSD(T)": 347.8}, {"member": "GaMe2(NH2) (X = Me)", "ωB97M-V": 322.6, "PBE0-D3(BJ)": 312.4, "r²SCAN-D4": 297.0, "ωB97M(2)": 325.9, "CCSD(T)": 324.4}, {"member": "GaCl2(NH2) (X = Cl)", "ωB97M-V": 422.9, "PBE0-D3(BJ)": 417.4, "r²SCAN-D4": 417.0, "ωB97M(2)": 424.2, "CCSD(T)": 423.3}, {"member": "Ga(NH2)(NMe2)2 (X = NMe2, dimethylamido)", "ωB97M-V": 309.7, "PBE0-D3(BJ)": 294.5, "r²SCAN-D4": 279.4, "ωB97M(2)": 317.0, "CCSD(T)": 320.5}], "agreement": {"margin": 4.0, "all methods": {"on_each_member's_sign": {"agree": 4, "disagree": 0}, "on_each_pair's_order": {"agree": 5, "disagree": 0, "too_close_to_tell": 1}}, "PBE0-D3(BJ) against ωB97M-V": {"on_each_member's_sign": {"agree": 4, "disagree": 0}, "on_each_pair's_order": {"agree": 6, "disagree": 0}, "mean_difference": -11.1, "mean_absolute_difference_as_percent_of_the_mean_size": 3.2, "mean_absolute_difference_in_changes_between_members_as_percent_of_their_mean_size": 9.0}, "r²SCAN-D4 against ωB97M-V": {"on_each_member's_sign": {"agree": 4, "disagree": 0}, "on_each_pair's_order": {"agree": 6, "disagree": 0}, "mean_difference": -18.0, "mean_absolute_difference_as_percent_of_the_mean_size": 5.2, "mean_absolute_difference_in_changes_between_members_as_percent_of_their_mean_size": 24.6}, "ωB97M(2) against ωB97M-V": {"on_each_member's_sign": {"agree": 4, "disagree": 0}, "on_each_pair's_order": {"agree": 6, "disagree": 0}, "mean_difference": 3.3, "mean_absolute_difference_as_percent_of_the_mean_size": 0.9, "mean_absolute_difference_in_changes_between_members_as_percent_of_their_mean_size": 5.5}, "CCSD(T) against ωB97M-V": {"on_each_member's_sign": {"agree": 4, "disagree": 0}, "on_each_pair's_order": {"agree": 5, "disagree": 0, "too_close_to_tell": 1}, "mean_difference": 4.35, "mean_absolute_difference_as_percent_of_the_mean_size": 1.2, "mean_absolute_difference_in_changes_between_members_as_percent_of_their_mean_size": 9.4}}}, {"quantity": "the length of the bond that breaks, in Å", "methods_and_checks": ["Relaxed in PBE0-D3(BJ), in the DFT code. On 33 measured gas-phase bond lengths, PBE0-D3(BJ) is off by a mean of 0.009 Å (0.5%), and passes the marks that were set beforehand."], "members": [{"member": "GaH2(NH2) (X = H)", "PBE0-D3(BJ)": 1.545}, {"member": "GaMe2(NH2) (X = Me)", "PBE0-D3(BJ)": 1.954}, {"member": "GaCl2(NH2) (X = Cl)", "PBE0-D3(BJ)": 2.115}, {"member": "Ga(NH2)(NMe2)2 (X = NMe2, dimethylamido)", "PBE0-D3(BJ)": 1.813}]}]}